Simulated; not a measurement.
{"formula": "RhIr2Cu", "space_group": "C2/m", "property": "Bader charges", "method": {"name": "r²SCAN, with Bader's analysis of the density", "program": "our DFT code", "known_error": "In our tests on over 100 crystals, our DFT code's and VASP's mean charges of an element differed by 0.01 e in the median, and by about 0.3 e at most, in perchlorates, where our DFT code's match a calculation with all the electrons."}, "notes": ["A Bader charge is not an oxidation state: in a salt it's usually smaller, and in an alloy it also counts how the atoms share the space.", "Our own script averages the atoms' charges, and gives any maximum of the density on a bond between two like atoms of a non-metal or metalloid to those atoms.", "Electrons between the atoms, as in an electride, count as an atom's unless the density has a maximum there.", "The values leave out spin–orbit coupling."], "values": {"mean_charges_e": {"Rh": 0.06, "Ir": -0.19, "Cu": 0.32}, "mean_basin_volumes_Å3": {"Rh": 13.7, "Ir": 15.2, "Cu": 10.1}}, "structure": {"cell": {"a": 8.812, "b": 2.699, "c": 4.628, "beta": 100.29}, "sites": [["Rh", "2a", 0, 0, 0], ["Ir", "4i", 0.2515, 0, 0.747], ["Cu", "2d", 0, 0.5, 0.5]], "relaxed_in": "r²SCAN", "starting_structure": "a calculated one from the Alexandria database"}, "ground_state": {"method": "r²SCAN", "program": "our DFT code", "energy_above_hull_meV_per_atom": 49, "magnetic_order": "none"}, "run_times": {"this_property": ["Our DFT code, r²SCAN single point with Bader charges (4 atoms, 3,960 k-points): 15 s on 16 vCPUs (AMD EPYC)."]}}